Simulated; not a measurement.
{"formula": "Na3NpPu2Se6", "space_group": "C2/m", "property": "a calculation that gave no result", "of": {"calculation": "an absorption spectrum", "settings": {"gap": "HSE06", "wavelength": 589, "thickness": 500}}, "method": {"name": "an absorption spectrum, for the crystal as relaxed in r²SCAN+rVV10", "program": "dft"}, "notes": ["The remaining notes are on the crystal's structure and ground state.", "A partly filled 5f shell has several states in r²SCAN, and a calculation can end in one that is up to 0.1 eV per atom above the lowest, with another gap and another ranking of the magnetic orders.", "The ground state's moments on neptunium and plutonium are the spins alone, without the orbital moments that spin–orbit coupling brings. The real moments on neptunium and plutonium, and their order, may be quite different, or they may vanish.", "r²SCAN+rVV10 can choose the wrong magnetic order, or give one to a crystal that really has none."], "caution": "The crystal's structure or ground state is in some doubt; see the notes after the results.", "structure": {"cell": {"a": 7.296, "b": 12.766, "c": 7.247, "beta": 109.8}, "sites": [["Na", "2a", 0, 0, 0], ["Na", "4g", 0, 0.3327, 0], ["Np", "2d", 0, 0.5, 0.5], ["Pu", "4h", 0, 0.1668, 0.5], ["Se", "4i", 0.2452, 0, 0.7371], ["Se", "8j", 0.2459, 0.3331, 0.7372]], "relaxed_in": "r²SCAN+rVV10", "starting_structure": "a calculated one from the Alexandria database"}, "ground_state": {"method": "r²SCAN+rVV10", "program": "dft", "energy_above_hull_meV_per_atom": 0, "magnetic_order": "ferromagnetic", "kind_of_order_is_decided_in_this_method": false}, "notes_on_the_results": {"notes": ["The electrons settled in another state when the spectrum was calculated.", "The remaining notes are on the crystal's structure and ground state.", "The magnetic order is undecided, since the lowest states are too close to rank with confidence.", "In r²SCAN+rVV10, a gap as narrow as this crystal's is often half the real one, or less."]}, "run_times": {"this_calculation": ["r²SCAN+rVV10 single point with independent-particle optics (12 atoms, 120 k-points, 1 k-point for the optics, 52 empty bands, spin-polarised): 5.6 min on 16 vCPUs (AMD EPYC)."]}}